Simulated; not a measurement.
{"formula": "Ba2MgTeO6", "space_group": "Fm-3m", "property": "infrared spectrum", "method": {"name": "r²SCAN, from the harmonic vibrations at Γ and the Born charges", "program": "dft", "known_error": "In our tests of r²SCAN on 200 measured infrared and Raman lines of 41 crystals, half of the frequencies were within 1.6% and nine in ten within 7%, soft ones worst, but no intensity was compared with a measurement."}, "notes": ["By symmetry, the optical modes are A1g + Eg + 2T2g, seen in Raman spectra alone; 4T1u, seen in infrared spectra alone; and T1g + T2u, seen in neither.", "The lines are at their harmonic, transverse frequencies. Stability away from Γ wasn't calculated. Intensities are areas, averaged over directions and for a mole of the formula as it's written. A relative one has the largest as 100, and is null where symmetry forbids the line. Only the main shares of the kinetic energy are given. A line with no motion named may still stretch bonds.", "The values leave out spin–orbit coupling.", "The remaining notes are on the crystal's structure and ground state.", "The gap in r²SCAN is typically 20 to 30% too narrow, by our tests."], "caution": "Some of these results are doubtful; see the notes after them.", "values": {"infrared_active_lines": 4, "strongest_line_cm-1": 276, "its_intensity_km_per_mol": 2412, "total_intensity_km_per_mol": 6725, "highest_polar_longitudinal_frequency_cm-1": 701, "lines": [{"frequency_cm-1": 127, "symmetry": "T2g", "relative_intensity": null, "raman_active": true, "kinetic_energy": "Ba 100%"}, {"frequency_cm-1": 149, "symmetry": "T1g", "relative_intensity": null, "raman_active": false, "kinetic_energy": "O 100%"}, {"frequency_cm-1": 152, "symmetry": "T1u", "relative_intensity": 36, "raman_active": false, "kinetic_energy": "Ba 47%, Te 29%, O 22%"}, {"frequency_cm-1": 276, "symmetry": "T1u", "relative_intensity": 100, "raman_active": false, "kinetic_energy": "Mg 84%, O 16%"}, {"frequency_cm-1": 289, "symmetry": "T2u", "relative_intensity": null, "raman_active": false, "kinetic_energy": "O 100%"}, {"frequency_cm-1": 376, "symmetry": "T1u", "relative_intensity": 62, "raman_active": false, "kinetic_energy": "O 54%, Te 36%"}, {"frequency_cm-1": 405, "symmetry": "T2g", "relative_intensity": null, "raman_active": true, "kinetic_energy": "O 100%"}, {"frequency_cm-1": 530, "symmetry": "Eg", "relative_intensity": null, "raman_active": true, "kinetic_energy": "O 100%", "motion": "stretches Te–O"}, {"frequency_cm-1": 620, "symmetry": "T1u", "relative_intensity": 81, "raman_active": false, "kinetic_energy": "O 90%", "motion": "stretches Te–O"}, {"frequency_cm-1": 717, "symmetry": "A1g", "relative_intensity": null, "raman_active": true, "kinetic_energy": "O 100%", "motion": "stretches Te–O"}]}, "structure": {"cell": {"a": 8.138}, "sites": [["Ba", "8c", 0.25, 0.25, 0.25], ["Mg", "4a", 0, 0, 0], ["Te", "4b", 0.5, 0.5, 0.5], ["O", "24e", 0.2617, 0, 0]], "relaxed_in": "r²SCAN", "starting_structure": "a calculated one from the Materials Cloud three-dimensional crystals database, as copied in the data set Massive Atomic Diversity"}, "ground_state": {"method": "r²SCAN", "program": "dft", "energy_above_hull_meV_per_atom": 0, "magnetic_order": "none"}, "notes_on_the_results": {"notes": ["The second strongest line, at 620 cm⁻¹, is 81% as strong as the strongest, so a small error could make them change places.", "The Born charges, as means over directions and each element's atoms, are 2.74 for Ba, 2.61 for Mg, 4.62 for Te and −2.12 for O. A flat surface's strongest phonon polariton, at which the permittivity is −1, lies at 679 cm⁻¹."]}, "run_times": {"this_property": ["r²SCAN DFPT Γ-point phonons, permittivity and Born charges with their ground state (10 atoms, 5×5×5 k-mesh, 6×6×6 k-mesh for the field's response in a reduced basis): 2.0 min on 16 vCPUs (AMD EPYC)."]}}